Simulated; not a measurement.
{"subject": "Diffusion of one In adatom on W(211)", "series": ["Adatoms on W(211), in which the adatom changes", "In adatoms on metals' bcc (211) faces, in which the substrate's metal changes"], "substrate": "The cell has W₈₄ and one adatom, in 10.93 × 13.38 Å at 90°, and is 23.1 Å high. It was cut from the bcc crystal (a = 3.154 Å in PBEsol), with close-packed rows along x, and its lowest 36 atoms are held. The clean slab was relaxed in each semilocal method, also from one random shake, which found nothing lower by over 0.02 eV. No other reconstruction was tried, whatever the real face does.", "method": {"PBEsol": "Plane-wave PAW in the DFT code, with a cutoff of 420 eV (the middle of a smooth one), 3 × 3 k-points centred on Γ, Gaussian smearing of 0.15 eV extrapolated to zero, and a dipole correction. Sites and saddles were run without spin, unless a test of each found a lower magnetic state. Each site and saddle is converged to 0.03 eV/Å on DFT's own forces, and each saddle's DFT curvature along its path is negative or nearly zero, unless a doubt says otherwise. Forces had an SCF tolerance of 1e-6 eV an atom, which is looser than the default. Each energy had the default, and the program's search for lower electronic states. In a magnetic slab that search keeps the order of the slab's moments.", "r²SCAN+rVV10": "Converged in the same way at its own lattice constant (+0.2%), with a cutoff of 450 eV. Its points began at PBEsol's, and it had no search of its own for other sites or paths.", "RPBE": "Converged in the same way at its own lattice constant (+1.4%), with a cutoff of 420 eV. Its points began at PBEsol's, and it had no search of its own for other sites or paths.", "search": "The learned potential PET-MAD-S v1.6.0, corrected to this case's 17 PBEsol points, proposed the structures. From 9 unlike places it found 1 site and traced 2 paths between sites, and 4 exchanges with one surface atom, of which DFT followed the lowest if it came within about 0.6 eV of the hops. Every energy here is DFT's, but which sites a saddle joins, and the stability of each point in other directions, rest on that corrected potential. An exchange that DFT didn't follow can still end far below the adatom's lowest site.", "left_out": "The energies have no zero-point or thermal part, and no spin–orbit coupling. The cell is neutral, and the surface has no defects but those named."}, "known_errors": ["Against 87 measured barriers on flat faces, mostly of metals, r²SCAN+rVV10's median error is 26% (0.08 eV), more often too high than too low, which misses our mark of 20%. Between cases that share an adatom or a substrate and differ by over 0.1 eV, it has the right order in 169 of 186 pairs, with a mean error of 47% of the mean difference. The measurements have errors too, and those of different laboratories sometimes differ severalfold. On the 67 that all three have, the median errors are 25% in r²SCAN+rVV10, 26% in PBEsol and 19% in RPBE.", "Against 26 measured adsorption energies of metal atoms, nearly all on metals, r²SCAN+rVV10's median error is 26% (0.53 eV; always guessing the measured median gives 15%), and it binds too strongly in 21. That misses our mark of 10%.", "A harder search from other starts, begun on another potential, was made for 24 random cases of this sort. It changed none of 31 barriers by over 0.03 eV, and 2 more had a value in only one of the searches. Rearranged structures are only met by chance, and it met one over 0.1 eV below the usual search's lowest in 1 of those cases. In one its lowest site was 1.6 eV (20%) higher.", "In 15 random cases on flat metals, two more layers with a finer k-mesh and more vacuum changed barriers by a mean of 0.01 eV (2% of their mean size) and at most 0.03 eV, and adsorption energies by a mean of 0.04 eV (1% or less of their mean size) and at most 0.14 eV. In 1 case the larger cell gave no barrier. In one more the two cells' lowest sites were unlike structures, 2.8 eV apart.", "In 11 random cases on flat metals, a wider cell changed barriers by a mean of 0.01 eV (3% of their mean size) and at most 0.07 eV, and adsorption energies by a mean of 0.04 eV (1% of their mean size) and at most 0.11 eV. In one more the two cells' lowest sites were unlike structures, 1.1 eV apart."], "meanings": "An adsorption energy is from the clean slab and the free atom, and is negative where the atom binds. A barrier for hopping is the highest saddle on the lowest route that was found from the adatom's lowest site to a copy of it, less that site's energy. A structure counts as rearranged, and not as a site, if an atom of the slab has left its place, or if the adatom lies over 2 Å below where it would touch the slab from above (by covalent radii).", "doubts": ["Some of these results are doubtful; see the notes after them."], "energies_eV": {"barrier for hopping, in the easiest direction": {"PBEsol": 0.265, "r²SCAN+rVV10": 0.269, "RPBE": 0.196}, "barrier for hopping, in any other direction": {"PBEsol": 1.237, "r²SCAN+rVV10": 1.26, "RPBE": 0.927}, "adsorption energy": {"PBEsol": -4.019, "r²SCAN+rVV10": -4.062, "RPBE": -3.099}}, "agreement_between_methods": ["The barrier for hopping spans 0.073 eV among these 3 methods, or 30% of their mean size.", "The adsorption energy spans 0.963 eV among these 3 methods, or 26% of their mean size.", "They agree on the sign of each energy that more than one of them gives."], "rates_per_second": {"about": "At 25, 100, 250 and 400 °C, for crossing one copy of that saddle from the site that its barrier counts from, by transition-state theory with no tunnelling or recrossing. Every method takes PBEsol's prefactors, which treat the adatom alone, on a held slab, as a quantum harmonic oscillator. The prefactors haven't been checked against measurements, and an error of 0.1 eV in a barrier changes a rate 49-fold at 25 °C and 5.6-fold at 400 °C.", "hopping, in the easiest direction": {"prefactor": "1.7e12, 1.7e12, 1.7e12, 1.7e12 (from vibrations of 1.6, 3.1 and 3.6 THz at the site, and 3.1 and 3.5 THz across the saddle)", "PBEsol": "5.7e7, 4.5e8, 4.8e9, 1.8e10", "r²SCAN+rVV10": "4.8e7, 4.0e8, 4.4e9, 1.6e10", "RPBE": "8.3e8, 3.8e9, 2.2e10, 5.8e10", "fastest_over_slowest": "17, 9.7, 5, 3.5"}, "hopping, in any other direction": {"prefactor": "4.3e12, 4.3e12, 4.3e12, 4.3e12 (from vibrations of 1.6, 3.1 and 3.6 THz at the site, and 1.4 and 3.2 THz across the saddle)", "PBEsol": "5.3e-9, 8.4e-5, 5.2e0, 2.3e3", "r²SCAN+rVV10": "2.2e-9, 4.1e-5, 3.1e0, 1.6e3", "RPBE": "9.2e-4, 1.3e0, 5.0e3, 4.9e5", "fastest_over_slowest": "4.3e5, 3.1e4, 1.6e3, 3.1e2"}}, "routes_in_PBEsol": {"barrier for hopping, in the easiest direction": "The route runs along the close-packed rows. On the corrected potential the route has 1 move, of 2.7 Å, and advances by (-2.7, 0.0) Å.", "barrier for hopping, in any other direction": "The route runs across the close-packed rows. On the corrected potential the route has 1 move, of 4.5 Å, and advances by (0.0, -4.5) Å."}, "sites_and_saddles_in_PBEsol": {"lowest site": {"nearest_neighbours_A": "1 W at 2.85, 2 W at 2.88, 2 W at 3.20, 1 W at 3.25", "height_over_the_clean_slab's_outermost_atom_A": 1.54, "most_displaced_atom_of_the_slab": "W, by 0.10 Å", "adatom's_Bader_charge_e": 0.01, "adatom's_Hirshfeld_moment_muB": 0.0, "change_in_the_work_function_eV": 0.07, "atoms_around_the_adatom_A": "In 0.00 0.00 0.00; W 0.84 0.00 -2.72; W -0.96 -2.25 -1.52; W -0.96 2.25 -1.52; W 1.77 -2.19 -1.52; W 1.77 2.19 -1.52; W -1.93 0.00 -2.61"}, "saddle of the hop in the easiest direction": {"energy_over_the_lowest_site_eV": 0.265, "nearest_neighbours_A": "2 W at 2.83, 1 W at 2.91", "height_over_the_clean_slab's_outermost_atom_A": 1.69, "most_displaced_atom_of_the_slab": "W, by 0.07 Å", "adatom's_Bader_charge_e": 0.08, "adatom's_Hirshfeld_moment_muB": 0.0, "change_in_the_work_function_eV": 0.06, "adatom's_rough_share_of_the_motion_along_the_path": 0.98, "atoms_around_the_adatom_A": "In 0.00 0.00 0.00; W 0.38 -2.25 -1.68; W 0.38 2.25 -1.68; W -0.60 0.00 -2.85; W 2.14 0.00 -2.80; W -2.31 2.22 -1.66; W -2.31 -2.22 -1.66; W 3.12 -2.22 -1.68; W 3.12 2.22 -1.68"}, "saddle of the hop in another direction": {"energy_over_the_lowest_site_eV": 1.237, "nearest_neighbours_A": "1 W at 2.85, 1 W at 2.87", "height_over_the_clean_slab's_outermost_atom_A": 2.52, "most_displaced_atom_of_the_slab": "W, by 0.03 Å", "adatom's_Bader_charge_e": 0.16, "adatom's_Hirshfeld_moment_muB": 0.0, "change_in_the_work_function_eV": -0.1, "adatom's_rough_share_of_the_motion_along_the_path": 0.99, "atoms_around_the_adatom_A": "In 0.00 0.00 0.00; W 1.36 -0.01 -2.51; W -1.38 -0.01 -2.51; W 0.35 2.22 -3.61; W 0.35 -2.24 -3.61; W 4.07 -0.01 -2.49; W -4.11 -0.01 -2.50"}}, "clean_surface": {"work_function_eV": {"PBEsol": 4.35, "r²SCAN+rVV10": 4.4, "RPBE": 4.12}, "top_layer's_d_band_centre_from_the_Fermi_level_eV": {"PBEsol": {"W": -0.02}}, "largest_Hirshfeld_moment_of_an_atom_muB": {"PBEsol": 0.0, "r²SCAN+rVV10": 0.44, "RPBE": 0.0}}, "free_atom": {"moment_muB": {"PBEsol": 1.0, "r²SCAN+rVV10": 1.0, "RPBE": 1.0}}, "notes_on_the_results": {"doubts": ["For the clean slab, the program warned in r²SCAN+rVV10 that it couldn't confirm the electronic state as the lowest.", "The clean slab is magnetic in r²SCAN+rVV10 (up to 0.44 μB on an atom), but not in PBEsol and RPBE. That magnetism may be an error of the functional, which its values then carry."]}, "run_times": ["r²SCAN+rVV10 relaxation of a bulk metal in the DFT code (1 atoms): 9 s on 8 vCPUs (AMD EPYC).", "r²SCAN+rVV10 relaxation of a clean slab (84 atoms): 4,214 s on 16 vCPUs (AMD EPYC).", "PBEsol relaxation of a bulk metal in the DFT code (1 atoms): 8 s on 8 vCPUs (AMD EPYC).", "PBEsol relaxation of a clean slab, 2 runs (84 atoms): 179 to 301 s each on 16 vCPUs (AMD EPYC).", "search for sites and paths on the learned potential PET-MAD-S v1.6.0 (85 atoms): 137 s on 8 vCPUs (AMD EPYC).", "PBEsol single points that steer the search in the DFT code, 3 runs (85 atoms): 9 to 24 s each on one H100.", "search for sites and paths on the learned potential PET-MAD-S v1.6.0, corrected to the DFT points so far, 3 runs (85 atoms): 58 to 290 s each on 8 vCPUs (AMD EPYC, Intel Xeon).", "PBEsol points that settle a minimum, and its search for lower states, in the DFT code (85 atoms): 59 s on one H100.", "PBEsol points that settle a saddle, and its search for lower states, in the DFT code, 2 runs (85 atoms): 43 to 52 s each on one H100.", "PBEsol single point of a clean slab, with the search for lower states, in the DFT code (84 atoms): 324 s on 16 vCPUs (AMD EPYC).", "PBEsol states of a free atom in the DFT code (1 atoms): 49 s on 8 vCPUs (AMD EPYC).", "PBEsol single points for the adatom's vibrations in the DFT code, 3 runs (85 atoms): 21 to 25 s each on one H100.", "r²SCAN+rVV10 single point of a clean slab, with the search for lower states, in the DFT code (84 atoms): 3,521 s on 16 vCPUs (AMD EPYC).", "r²SCAN+rVV10 states of a free atom in the DFT code (1 atoms): 169 s on 8 vCPUs (AMD EPYC).", "r²SCAN+rVV10 points that settle a minimum, and its search for lower states, in the DFT code (85 atoms): 139 s on one H100.", "r²SCAN+rVV10 points that settle a saddle, and its search for lower states, in the DFT code, 2 runs (85 atoms): 143 to 152 s each on one H100.", "RPBE relaxation of a bulk metal in the DFT code (1 atoms): 7 s on 8 vCPUs (AMD EPYC).", "RPBE relaxation of a clean slab, 2 runs (84 atoms): 270 to 388 s each on 16 vCPUs (AMD EPYC).", "RPBE single point of a clean slab, with the search for lower states, in the DFT code (84 atoms): 469 s on 16 vCPUs (AMD EPYC).", "RPBE states of a free atom in the DFT code (1 atoms): 86 s on 8 vCPUs (AMD EPYC).", "RPBE points that settle a minimum, and its search for lower states, in the DFT code (85 atoms): 38 s on one H100.", "RPBE points that settle a saddle, and its search for lower states, in the DFT code, 2 runs (85 atoms): 38 to 60 s each on one H100."]}